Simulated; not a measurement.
{"formula": "NaLiUBr6", "space_group": "P-31c", "property": "magnetic ground state among collinear orders", "method": {"name": "r²SCAN+U (U = 1 eV on uranium)", "program": "dft", "known_error": "On oxides and halides of Ce and uranium we have tested it on only two measured magnets, which are too few to give its error."}, "notes": ["The moments are spins alone, and a site's is that within a sphere whose radius is about 0.4 of its atom's shortest bond.", "The values with spin–orbit coupling rest on a further run, with no atom moved and the spins started along c. All the others leave it out. A small change in an actinide's spin doesn't show that the coupling matters little.", "The moments on uranium are the spins alone, without the orbital moment, which opposes the spin and is usually as large or larger. The real moments on uranium, and their order, may be quite different, or they may vanish.", "This is the lowest state found from seven collinear starts.", "In our tests on UO₂, CeO₂ and CeF₃, the gap in r²SCAN+U was about 1 to 3 eV too narrow (against the measured gaps in Chen and Kaltsoyannis, J. Phys. Chem. C 126, 11426, 2022; Lukens et al., Chemical Science, 2023; and Itoh et al., Journal of Luminescence, 2009).", "With spin–orbit coupling a gap in r²SCAN+U is usually too narrow, so it needn't be nearer the real one than the gap without."], "caution": "Some of these results are doubtful; see the notes after them.", "values": {"magnetic_order": "ferromagnetic", "kind_of_order_is_decided_in_this_method": false, "net_moment_μB_per_formula_unit": 2.0, "magnetisation_T": 0.083, "site_moments_μB": {"U": 1.96}, "with_spin_orbit": {"sizes_of_spin_moments_μB": {"U": 1.85}, "net_spin_moment_μB_per_formula_unit": 1.9}, "without_it_on_the_same_k_points": {"sizes_of_spin_moments_μB": {"U": 1.96}, "net_spin_moment_μB_per_formula_unit": 2.0}}, "structure": {"cell": {"a": 7.012, "c": 13.246}, "sites": [["Na", "2b", 0, 0, 0], ["Li", "2c", "1/3", "2/3", 0.25], ["U", "2d", "2/3", "1/3", 0.25], ["Br", "12i", 0.0028, 0.3529, 0.1294]], "relaxed_in": "r²SCAN+U (U = 1 eV on uranium)", "starting_structure": "a calculated one from the Alexandria database"}, "ground_state": {"method": "r²SCAN+U", "program": "dft", "energy_above_hull_meV_per_atom": 4}, "notes_on_the_results": {"notes": ["The magnetic order is undecided, since the lowest states are too close to rank with confidence. One of them has opposed spins and no net moment, and the values are for another. The spins lie 7.0 Å or more apart and hardly couple, so they would be paramagnetic at all but the lowest temperatures.", "The electrons with a U may settle in several states, and this is the lowest that a search found in this cell."]}}